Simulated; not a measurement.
{"formula": "Ba5Ta4O15", "space_group": "P-3m1", "property": "an insulator's quasiparticle gap, with spin–orbit coupling", "method": {"name": "G₀W₀ with spin–orbit coupling, starting from the crystal as relaxed in r²SCAN", "program": "dft", "run_in": "G₀W₀ with spin–orbit coupling", "as_run": ["G₀W₀ from r²SCAN, by the DFT code, on the structure that r²SCAN relaxed in the DFT code, with the screening's full dependence on frequency and without phonons. Each band edge is then moved as spin–orbit coupling moves it in r²SCAN."], "by_quantity": ["band gap, least direct gap: G₀W₀ from r²SCAN, plus r²SCAN's shift by spin–orbit coupling"], "in_general": "One step of many-body perturbation theory corrects the band edges, usually r²SCAN's. With elements beyond Ni, each then moves as spin–orbit coupling moves it in r²SCAN. Excitons and phonons are left out. On 23 heavy-atom crystals it missed measured gaps by 0.2 eV on average and 0.9 at worst, mostly too wide. Beyond those, CsF's was 0.8 too narrow. Copper's filled d levels make gaps about 1 eV too narrow, probably partly because our basis is incomplete. The DFT code calculates the quasiparticle levels, and r²SCAN's with and without the coupling. Our own scripts extrapolate the first in plane waves and k-points, interpolate them onto the crystal's denser bands, and add the coupling's effect.", "caveats": ["No parameter was fitted to measurement, but r²SCAN is G₀W₀'s usual start here because it came nearest to measured gaps in tests, which may have included this crystal."]}, "notes": ["G₀W₀ from r²SCAN, by the DFT code, on the structure that r²SCAN relaxed in the DFT code, with the screening's full dependence on frequency and without phonons. Each band edge is then moved as spin–orbit coupling moves it in r²SCAN."], "values": {"band_gap_by_G₀W₀_plus_r²SCAN's_shift_by_spin–orbit_coupling_in_eV": 4.98, "least_direct_gap_by_G₀W₀_plus_r²SCAN's_shift_by_spin–orbit_coupling_in_eV": 5.0, "excess_of_the_least_direct_gap_over_the_band_gap_by_G₀W₀_plus_r²SCAN's_shift_by_spin–orbit_coupling_in_eV": 0.01}, "structure": {"cell": {"a": 5.8, "c": 11.85}, "sites": [["Ba", "1a", 0, 0, 0], ["Ba", "2d", "1/3", "2/3", 0.2114], ["Ba", "2d", "1/3", "2/3", 0.5681], ["Ta", "2c", 0, 0, 0.3137], ["Ta", "2d", "1/3", "2/3", 0.8962], ["O", "3e", 0.5, 0, 0], ["O", "6i", 0.1633, 0.8367, 0.3859], ["O", "6i", 0.1689, 0.8311, 0.8093]], "relaxed_in": "r²SCAN", "starting_structure": "a measured one from the Crystallography Open Database"}, "notes_on_the_results": {"notes": ["Band gap in G₀W₀, with spin–orbit coupling: 4.98 eV, indirect, from A to Γ. At their nearest, the two edges' k-points lie 0.27 Å⁻¹ apart. The least direct gap is 5.00 eV, at A. Other k-points, in another valley or along a flat band, lie so near an edge in energy that whether the gap is direct is too close to tell. Taken at face value, the conduction band is 0.01 eV higher at A than at Γ. Without the coupling the band gap is 5.09 eV. The steps and the error that follow are of that gap.", "In r²SCAN, G₀W₀'s two edge states lie 3.62 eV apart. With bare exact exchange in place of r²SCAN's exchange and correlation they would lie 13.5 eV apart, so screening takes back 8.4 eV. The quasiparticles' weights Z are 0.76 at the top and 0.81 at the bottom.", "Convergence: 18 k-points, with the screening and the empty bands cut off at 100 eV, give an unconverged 4.77 eV. Extrapolating the mesh, from 9 and 18 points, changes that by 0.00 eV. Extrapolating the basis, by runs with harder PAW files and cutoffs of up to 260 eV on a coarser mesh, and by a remainder that is fitted to higher cutoffs in small cells, changes it by +0.31 eV. The numerical error is about ±0.07 eV, mostly from the basis."], "on_the_method": {"caveats": ["The numerical error is about ±0.07 eV, mostly from the basis."], "uncertainty_of_the_calculation": {"band gap": "0.07 eV"}}}, "run_times": {"this_calculation": ["G₀W₀@r²SCAN quasiparticle energies with their ground state, 3 runs (24 atoms): from 42 s (4 k-points, 880 bands, 100 eV screening cutoff) to 66 s (4 k-points, 967 bands, 105 eV screening cutoff) on 4 vCPUs (Intel Xeon), summing to 2.8 min.", "G₀W₀@r²SCAN quasiparticle energies with their ground state, 2 runs (24 atoms): 26 s (18 k-points, 880 bands, 100 eV screening cutoff) and 33 s (4 k-points, 1,785 bands, 165 eV screening cutoff) on 16 vCPUs (AMD EPYC).", "G₀W₀@r²SCAN quasiparticle energies with their ground state (24 atoms, 4 k-points, 3,410 bands, 260 eV screening cutoff): 76 s on 60 vCPUs (AMD EPYC).", "r²SCAN single point with band energies (24 atoms, 36 k-points, bands at 5 k-points): 8 s on 4 vCPUs (AMD EPYC).", "r²SCAN+SOC single point with band energies (24 atoms, 36 k-points, with a search for the band edges over many further k-points): 33 s on 16 vCPUs (AMD EPYC).", "Together these used 1.9 vCPU-hours."]}}